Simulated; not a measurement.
{"formula": "Ti2AgN", "space_group": "Cmcm", "property": "orbital make-up of the electronic states", "method": {"name": "r²SCAN, with Löwdin's projections of the states", "program": "our DFT code", "known_error": "In our tests on 61 crystals, our DFT code and VASP agreed within 0.05 eV on a centre and 1 point on a share nine times in ten, but another choice of orbitals often changes a share by 10 to 60% of itself, and typically moves a centre by 0.1 eV, or by 0.3 for an early metal's d and 0.7 for a metal's p."}, "notes": ["Our DFT code projects the states on free atoms' orbitals, made orthogonal by Löwdin's method, and our own script averages over energy, so counts and shares are approximate.", "A shell's centre is the mean energy of the middle 80% of its filled states, over all its element's atoms, and its marks are the means around their 10% and 90% points. Its count includes its share of the bonds, so a formally empty shell has one too.", "What a shell has below the lowest energy that is counted, as in the 2s bands of N, O and F, is left out, so its count can be short.", "Energies are from the Fermi level, and states are counted down to −12 eV. A shell may have gaps between its marks, so its centre is a mean and needn't be a level. Weight in a distant band can pull a mark far out, and the centre too.", "Densities of states are of both spins, and are converged to about 5%, except beside narrow peaks and in dips. Those at the Fermi level are averaged over about 0.1 eV, so beside a steep edge they take in its tail.", "The rest of the states lies in shells that aren't named, such as most elements' outer s, or in no orbital, as between the atoms. Most metals' empty p shells aren't projected on, so their neighbours' counts and shares take in part of that weight."], "structure": {"cell": {"a": 2.996, "b": 16.883, "c": 4.25}, "sites": [["Ti", "4c", 0, 0.1189, 0.25], ["Ti", "4c", 0, 0.2856, 0.25], ["Ag", "4c", 0, 0.4527, 0.25], ["N", "4c", 0, 0.7007, 0.25]], "relaxed_in": "r²SCAN", "starting_structure": "a calculated one from the Open Quantum Materials Database"}, "values": {"filled_shells": {"Ti 3d": {"electrons_per_atom": 2.7, "centre_eV": -2.45, "lower_mark_eV": -6.1, "upper_mark_eV": -0.4}, "Ag 4d": {"electrons_per_atom": 9.7, "centre_eV": -5.11, "lower_mark_eV": -6.1, "upper_mark_eV": -4.0}, "N 2p": {"electrons_per_atom": 4.1, "centre_eV": -5.63, "lower_mark_eV": -6.9, "upper_mark_eV": -4.5}}, "states_at_the_fermi_level_per_eV_per_atom": 0.45, "mean_states_per_eV_per_atom_in_ranges_from_the_fermi_level": {"−1.5 to 0 eV": 0.62, "−0.3 to 0 eV": 0.45, "0 to 0.3 eV": 0.52, "0 to 1.5 eV": 0.73}, "shares_at_the_fermi_level_percent": {"Ti 3d": 78, "Ag 4d": 3, "N 2p": 2, "the rest": 17}, "states_at_the_fermi_level_per_eV_per_atom_of_its_element": {"Ti 3d": 0.7, "Ag 4d": 0.061, "N 2p": 0.04}}, "ground_state": {"method": "r²SCAN", "program": "our DFT code", "energy_above_hull_meV_per_atom": 65, "magnetic_order": "none"}, "notes_on_the_results": {"notes": ["Within 1.5 eV of the Fermi level the density of states, per eV and atom and averaged over about 0.1 eV, is highest (0.97) at −1.00 eV. It stays above half of that from −1.38 to −0.48 eV. Within 1.5 eV of the Fermi level it is lowest (0.41) at the lower end of that range."]}, "run_times": {"this_property": ["Our DFT code, r²SCAN single point with density of states (8 atoms, 1,296 k-points, 7,744-point k-mesh for the density of states): 73 s on 16 vCPUs (Intel Xeon)."]}}